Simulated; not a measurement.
{"material": "amorphous Si₀.₈Ta₀.₂O₂.₁ on GaN", "family": "amorphous insulators on GaN and silicon carbide", "design": {"channel": "GaN", "host": "Si", "guest": "Ta", "share": 0.2, "nitrogen": 0}, "what": "one periodic stack of amorphous Si₀.₈Ta₀.₂O₂.₁ and GaN(0001), with two interfaces", "formula": "Ga120Ta8H18N120O93Si32", "method": "Quenched from the melt with the learned potential PET-MAD, and partly relaxed in r²SCAN with the channel's inner planes held. The barriers use this stack's line-up, HSE06 edges for the channel, and dielectric-dependent PBE0 edges for the vibrating glass. The channel is two mirrored halves, whose backs are capped with hydrogen and face each other across a gap.", "check_against_measurements": {"summary": "Barriers for holes were compared with 18 photoemission values from three groups, mostly of simple oxides on GaN. A change of insulator within one group's values was 0.63 eV off, against 1.03 eV for predicting no change, but among the metal oxides alone it was hardly better than predicting no change. Barriers for electrons failed the same check (1.6 eV off, no better than no change), and oxynitrides, the interface's own dipole and the other properties are unchecked.", "properties": {"barrier for holes": {"bar": "missed, with an error in a change of 0.63 eV, where 0.5 was allowed and predicting no change gives 1.03", "least_change_taken_as_resolved": "0.65 eV"}}, "failed": {"barrier for electrons": "an error in a change of 1.63 eV, against a bar of 0.50 and 1.60 for predicting no change"}}, "known_limit": "Against 12 measured cases on GaN and SiC, ten of this method's conduction edges were within about 0.8 eV, as often high as low. MgO's was about 3 eV too low, and that of an oxide of Al and Ti 1.5 eV too high. So a change in the barrier for electrons between insulators was no better than predicting none.", "caveats": ["By our own rule, a cell is partly crystallised if its cations' strongest Bragg peak is over half a perfect crystal's. Glassy ones have 0.15 to 0.4 of it, and some lie between.", "The hybrid's gaps of these glasses can miss those of real films by about 2 eV either way. Silica's is 9.9 eV against a measured 8.9 (Afanas'ev and Stesmans, 2000), and MgO's barriers on GaN are 2.3 eV for holes and 0.1 for electrons, against a measured 1.2 and 2.8 (Supardan and colleagues, 2019)."], "against_photoemission": "This very pair wasn't compared. In the check's SiO₂ on GaN, the barrier for holes is within 0.1 eV of the median of 2 series of measurements (whose values span 1.2 eV). This design may miss by another amount.", "quench_ps": 13.8, "partly_crystallised": false, "strongest_bragg_peak_of_the_cations": 0.184, "barriers_ev": {"electrons": 3.396, "holes": 1.696}, "r2scan_gap_at_one_k_point_ev": 2.073, "largest_force_left_ev_angstrom": 0.086, "structure_from_learned_potential": {"lattice_angstrom": [[9.567, 5.524, 0.0], [-9.567, 5.524, 0.0], [0.0, 0.0, 48.302]], "sites_fractional": [["Ga", 0.0016, 0.5006, 0.5806], ["Ga", 0.1687, 0.8326, 0.5799], ["Ga", 0.0077, 0.0032, 0.5793], ["Ga", 0.1647, 0.3301, 0.5797], ["Ga", 0.3335, 0.6652, 0.5798], ["Ga", 0.3344, 0.1692, 0.5803], ["Ga", 0.5001, 0.5081, 0.5825], ["Ga", 0.6721, 0.8354, 0.5816], ["Ga", 0.4981, 0.9986, 0.583], ["Ga", 0.6695, 0.3399, 0.5794], ["Ga", 0.8396, 0.6724, 0.5803], ["Ga", 0.8359, 0.1695, 0.5807], ["N", 0.1686, 0.6646, 0.5665], ["N", 0.3361, 0.0018, 0.568], ["N", 0.1692, 0.1673, 0.5655], ["N", 0.3316, 0.4986, 0.5674], ["N", 0.503, 0.8336, 0.5691], ["N", 0.5021, 0.3406, 0.5687], ["N", 0.6695, 0.6688, 0.5678], ["N", 0.838, 0.0039, 0.5679], ["N", 0.6647, 0.1665, 0.5685], ["N", 0.8382, 0.5052, 0.5672], ["N", 0.0058, 0.8371, 0.5664], ["N", 0.9999, 0.3349, 0.5671], ["Ga", 0.1667, 0.666, 0.5267], ["Ga", 0.3338, 0.0002, 0.5275], ["Ga", 0.1669, 0.1665, 0.5263], ["Ga", 0.3332, 0.4995, 0.5271], ["Ga", 0.5007, 0.8337, 0.5278], ["Ga", 0.4999, 0.3348, 0.5276], ["Ga", 0.6668, 0.6667, 0.5275], ["Ga", 0.8341, 0.0006, 0.5273], ["Ga", 0.6659, 0.1659, 0.5276], ["Ga", 0.8347, 0.5013, 0.5269], ["Ga", 0.0009, 0.8339, 0.5266], ["Ga", 0.0001, 0.3337, 0.527], ["N", 0.0, 0.5, 0.5139], ["N", 0.1667, 0.8333, 0.5139], ["N", 0.0, 0.0, 0.5139], ["N", 0.1667, 0.3333, 0.5139], ["N", 0.3333, 0.6667, 0.5139], ["N", 0.3333, 0.1667, 0.5139], ["N", 0.5, 0.5, 0.5139], ["N", 0.6667, 0.8333, 0.5139], ["N", 0.5, 0.0, 0.5139], ["N", 0.6667, 0.3333, 0.5139], ["N", 0.8333, 0.6667, 0.5139], ["N", 0.8333, 0.1667, 0.5139], ["Ga", 0.0, 0.5, 0.4733], ["Ga", 0.1667, 0.8333, 0.4733], ["Ga", 0.0, 0.0, 0.4733], ["Ga", 0.1667, 0.3333, 0.4733], ["Ga", 0.3333, 0.6667, 0.4733], ["Ga", 0.3333, 0.1667, 0.4733], ["Ga", 0.5, 0.5, 0.4733], ["Ga", 0.6667, 0.8333, 0.4733], ["Ga", 0.5, 0.0, 0.4733], ["Ga", 0.6667, 0.3333, 0.4733], ["Ga", 0.8333, 0.6667, 0.4733], ["Ga", 0.8333, 0.1667, 0.4733], ["N", 0.1667, 0.6667, 0.4601], ["N", 0.3333, 1.0, 0.4601], ["N", 0.1667, 0.1667, 0.4601], ["N", 0.3333, 0.5, 0.4601], ["N", 0.5, 0.8333, 0.4601], ["N", 0.5, 0.3333, 0.4601], ["N", 0.6667, 0.6667, 0.4601], ["N", 0.8333, 1.0, 0.4601], ["N", 0.6667, 0.1667, 0.4601], ["N", 0.8333, 0.5, 0.4601], ["N", 0.0, 0.8333, 0.4601], ["N", 1.0, 0.3333, 0.4601], ["Ga", 0.1667, 0.6667, 0.4196], ["Ga", 0.3333, 1.0, 0.4196], ["Ga", 0.1667, 0.1667, 0.4196], ["Ga", 0.3333, 0.5, 0.4196], ["Ga", 0.5, 0.8333, 0.4196], ["Ga", 0.5, 0.3333, 0.4196], ["Ga", 0.6667, 0.6667, 0.4196], ["Ga", 0.8333, 1.0, 0.4196], ["Ga", 0.6667, 0.1667, 0.4196], ["Ga", 0.8333, 0.5, 0.4196], ["Ga", 0.0, 0.8333, 0.4196], ["Ga", 1.0, 0.3333, 0.4196], ["N", 0.0, 0.5, 0.4063], ["N", 0.1667, 0.8333, 0.4063], ["N", 0.0, 0.0, 0.4063], ["N", 0.1667, 0.3333, 0.4063], ["N", 0.3333, 0.6667, 0.4063], ["N", 0.3333, 0.1667, 0.4063], ["N", 0.5, 0.5, 0.4063], ["N", 0.6667, 0.8333, 0.4063], ["N", 0.5, 0.0, 0.4063], ["N", 0.6667, 0.3333, 0.4063], ["N", 0.8333, 0.6667, 0.4063], ["N", 0.8333, 0.1667, 0.4063], ["Ga", 0.0, 0.5, 0.3658], ["Ga", 0.1667, 0.8333, 0.3658], ["Ga", 0.0, 0.0, 0.3658], ["Ga", 0.1667, 0.3333, 0.3658], ["Ga", 0.3333, 0.6667, 0.3658], ["Ga", 0.3333, 0.1667, 0.3658], ["Ga", 0.5, 0.5, 0.3658], ["Ga", 0.6667, 0.8333, 0.3658], ["Ga", 0.5, 0.0, 0.3658], ["Ga", 0.6667, 0.3333, 0.3658], ["Ga", 0.8333, 0.6667, 0.3658], ["Ga", 0.8333, 0.1667, 0.3658], ["N", 0.1667, 0.6667, 0.3525], ["N", 0.3333, 1.0, 0.3525], ["N", 0.1667, 0.1667, 0.3525], ["N", 0.3333, 0.5, 0.3525], ["N", 0.5, 0.8333, 0.3525], ["N", 0.5, 0.3333, 0.3525], ["N", 0.6667, 0.6667, 0.3525], ["N", 0.8333, 1.0, 0.3525], ["N", 0.6667, 0.1667, 0.3525], ["N", 0.8333, 0.5, 0.3525], ["N", 0.0, 0.8333, 0.3525], ["N", 1.0, 0.3333, 0.3525], ["H", 0.3333, 1.0, 0.3314], ["H", 0.1667, 0.1667, 0.3314], ["H", 0.3333, 0.5, 0.3314], ["H", 0.5, 0.8333, 0.3314], ["H", 0.6667, 0.6667, 0.3314], ["H", 0.6667, 0.1667, 0.3314], ["H", 0.8333, 0.5, 0.3314], ["H", 0.0, 0.8333, 0.3314], ["H", 1.0, 0.3333, 0.3314], ["Ga", 0.0089, 0.4992, 1.0], ["Ga", 0.1641, 0.8304, 0.999], ["Ga", 0.0037, 0.0101, 0.9972], ["Ga", 0.1737, 0.3377, 0.0025], ["Ga", 0.3326, 0.6648, 0.0018], ["Ga", 0.3357, 0.1648, 0.0009], ["Ga", 0.4972, 0.4984, 0.0003], ["Ga", 0.6702, 0.8409, 0.9986], ["Ga", 0.5006, 0.9952, 0.0015], ["Ga", 0.664, 0.3276, 0.0032], ["Ga", 0.8361, 0.6614, 0.9992], ["Ga", 0.8411, 0.1698, 0.0016], ["N", 0.1687, 0.6695, 0.0143], ["N", 0.3325, 0.9944, 0.0133], ["N", 0.1721, 0.1683, 0.0134], ["N", 0.3363, 0.5011, 0.0156], ["N", 0.5018, 0.8318, 0.0136], ["N", 0.5011, 0.3338, 0.0141], ["N", 0.6706, 0.6685, 0.0101], ["N", 0.837, 0.0009, 0.0136], ["N", 0.6683, 0.1632, 0.0135], ["N", 0.8352, 0.496, 0.0128], ["N", 0.9968, 0.836, 0.0111], ["N", 0.0076, 0.3375, 0.0152], ["Ga", 0.167, 0.6674, 0.0539], ["Ga", 0.3326, 0.9984, 0.0537], ["Ga", 0.1668, 0.1663, 0.0537], ["Ga", 0.3333, 0.5, 0.0549], ["Ga", 0.5004, 0.8329, 0.054], ["Ga", 0.4993, 0.3334, 0.0543], ["Ga", 0.6674, 0.6674, 0.0527], ["Ga", 0.8344, 0.9998, 0.0535], ["Ga", 0.6672, 0.1657, 0.0543], ["Ga", 0.8346, 0.5001, 0.0538], ["Ga", 0.9998, 0.8347, 0.0527], ["Ga", 0.0014, 0.3346, 0.0546], ["N", 0.0, 0.5, 0.067], ["N", 0.1667, 0.8333, 0.067], ["N", 0.0, 0.0, 0.067], ["N", 0.1667, 0.3333, 0.067], ["N", 0.3333, 0.6667, 0.067], ["N", 0.3333, 0.1667, 0.067], ["N", 0.5, 0.5, 0.067], ["N", 0.6667, 0.8333, 0.067], ["N", 0.5, 0.0, 0.067], ["N", 0.6667, 0.3333, 0.067], ["N", 0.8333, 0.6667, 0.067], ["N", 0.8333, 0.1667, 0.067], ["Ga", 0.0, 0.5, 0.1075], ["Ga", 0.1667, 0.8333, 0.1075], ["Ga", 0.0, 0.0, 0.1075], ["Ga", 0.1667, 0.3333, 0.1075], ["Ga", 0.3333, 0.6667, 0.1075], ["Ga", 0.3333, 0.1667, 0.1075], ["Ga", 0.5, 0.5, 0.1075], ["Ga", 0.6667, 0.8333, 0.1075], ["Ga", 0.5, 0.0, 0.1075], ["Ga", 0.6667, 0.3333, 0.1075], ["Ga", 0.8333, 0.6667, 0.1075], ["Ga", 0.8333, 0.1667, 0.1075], ["N", 0.1667, 0.6667, 0.1208], ["N", 0.3333, 1.0, 0.1208], ["N", 0.1667, 0.1667, 0.1208], ["N", 0.3333, 0.5, 0.1208], ["N", 0.5, 0.8333, 0.1208], ["N", 0.5, 0.3333, 0.1208], ["N", 0.6667, 0.6667, 0.1208], ["N", 0.8333, 1.0, 0.1208], ["N", 0.6667, 0.1667, 0.1208], ["N", 0.8333, 0.5, 0.1208], ["N", 0.0, 0.8333, 0.1208], ["N", 1.0, 0.3333, 0.1208], ["Ga", 0.1667, 0.6667, 0.1613], ["Ga", 0.3333, 1.0, 0.1613], ["Ga", 0.1667, 0.1667, 0.1613], ["Ga", 0.3333, 0.5, 0.1613], ["Ga", 0.5, 0.8333, 0.1613], ["Ga", 0.5, 0.3333, 0.1613], ["Ga", 0.6667, 0.6667, 0.1613], ["Ga", 0.8333, 1.0, 0.1613], ["Ga", 0.6667, 0.1667, 0.1613], ["Ga", 0.8333, 0.5, 0.1613], ["Ga", 0.0, 0.8333, 0.1613], ["Ga", 1.0, 0.3333, 0.1613], ["N", 0.0, 0.5, 0.1746], ["N", 0.1667, 0.8333, 0.1746], ["N", 0.0, 0.0, 0.1746], ["N", 0.1667, 0.3333, 0.1746], ["N", 0.3333, 0.6667, 0.1746], ["N", 0.3333, 0.1667, 0.1746], ["N", 0.5, 0.5, 0.1746], ["N", 0.6667, 0.8333, 0.1746], ["N", 0.5, 0.0, 0.1746], ["N", 0.6667, 0.3333, 0.1746], ["N", 0.8333, 0.6667, 0.1746], ["N", 0.8333, 0.1667, 0.1746], ["Ga", 0.0, 0.5, 0.2151], ["Ga", 0.1667, 0.8333, 0.2151], ["Ga", 0.0, 0.0, 0.2151], ["Ga", 0.1667, 0.3333, 0.2151], ["Ga", 0.3333, 0.6667, 0.2151], ["Ga", 0.3333, 0.1667, 0.2151], ["Ga", 0.5, 0.5, 0.2151], ["Ga", 0.6667, 0.8333, 0.2151], ["Ga", 0.5, 0.0, 0.2151], ["Ga", 0.6667, 0.3333, 0.2151], ["Ga", 0.8333, 0.6667, 0.2151], ["Ga", 0.8333, 0.1667, 0.2151], ["N", 0.1667, 0.6667, 0.2283], ["N", 0.3333, 1.0, 0.2283], ["N", 0.1667, 0.1667, 0.2283], ["N", 0.3333, 0.5, 0.2283], ["N", 0.5, 0.8333, 0.2283], ["N", 0.5, 0.3333, 0.2283], ["N", 0.6667, 0.6667, 0.2283], ["N", 0.8333, 1.0, 0.2283], ["N", 0.6667, 0.1667, 0.2283], ["N", 0.8333, 0.5, 0.2283], ["N", 0.0, 0.8333, 0.2283], ["N", 1.0, 0.3333, 0.2283], ["H", 0.3333, 1.0, 0.2494], ["H", 0.1667, 0.1667, 0.2494], ["H", 0.3333, 0.5, 0.2494], ["H", 0.5, 0.8333, 0.2494], ["H", 0.6667, 0.6667, 0.2494], ["H", 0.6667, 0.1667, 0.2494], ["H", 0.8333, 0.5, 0.2494], ["H", 0.0, 0.8333, 0.2494], ["H", 1.0, 0.3333, 0.2494], ["O", 0.0507, 0.0046, 0.841], ["O", 0.4522, 0.4751, 0.9639], ["O", 0.7867, 0.2494, 0.776], ["O", 0.6344, 0.677, 0.9013], ["O", 0.0281, 0.8105, 0.6771], ["O", 0.1952, 0.1988, 0.6627], ["O", 0.2175, 0.4407, 0.7939], ["Si", 0.88, 0.7526, 0.6942], ["Si", 0.0072, 0.6134, 0.8236], ["O", 0.5251, 0.2041, 0.786], ["Si", 0.614, 0.9532, 0.9393], ["O", 0.8468, 0.5888, 0.9581], ["Si", 0.0265, 0.6493, 0.9478], ["O", 0.391, 0.6876, 0.8153], ["O", 0.4631, 0.758, 0.7183], ["O", 0.1434, 0.2869, 0.6162], ["Si", 0.0003, 0.0409, 0.8119], ["O", 0.4542, 0.2417, 0.735], ["O", 0.6192, 0.1615, 0.6561], ["Ta", 0.7295, 0.0509, 0.8409], ["Si", 0.224, 0.3083, 0.7825], ["Si", 0.7688, 0.5577, 0.7442], ["Si", 0.4064, 0.6014, 0.64], ["Si", 0.7593, 0.343, 0.7017], ["O", 0.7714, 0.725, 0.6687], ["O", 0.9644, 0.7176, 0.8087], ["O", 0.5605, 0.987, 0.8692], ["O", 0.7038, 0.3748, 0.6172], ["O", 0.8493, 0.1457, 0.8707], ["O", 0.099, 0.8117, 0.7617], ["O", 0.6104, 0.5079, 0.7328], ["O", 0.1541, 0.2503, 0.7524], ["O", 0.0145, 0.5069, 0.6202], ["O", 0.8656, 0.7226, 0.6166], ["Si", 0.5008, 0.7029, 0.8388], ["Ta", 0.8592, 0.2628, 0.9009], ["Si", 0.6626, 0.5477, 0.8955], ["Ta", 0.5212, 0.1205, 0.8794], ["Si", 0.8344, 0.2947, 0.7454], ["O", 0.2, 0.1717, 0.8885], ["O", 0.7437, 0.2049, 0.7179], ["O", 0.3384, 0.6403, 0.965], ["O", 0.6226, 0.3487, 0.6933], ["O", 0.4673, 0.1226, 0.917], ["O", 0.0449, 0.6656, 0.8561], ["Si", 0.2406, 0.9382, 0.7487], ["Si", 0.5191, 0.3715, 0.714], ["O", 0.3659, 0.5438, 0.9182], ["Si", 0.0663, 0.2677, 0.7278], ["O", 0.6275, 0.2988, 0.9627], ["O", 0.0403, 0.6617, 0.9145], ["O", 0.8537, 0.6271, 0.7134], ["O", 0.5433, 0.4387, 0.8754], ["Si", 0.4881, 0.6827, 0.9021], ["Ta", 0.7846, 0.3032, 0.6397], ["Si", 0.2654, 0.3466, 0.679], ["O", 0.4955, 0.5715, 0.6179], ["O", 0.8175, 0.4287, 0.7325], ["O", 0.1803, 0.3582, 0.9612], ["O", 0.8938, 0.2199, 0.9663], ["O", 0.9673, 0.441, 0.8838], ["O", 0.3447, 0.3355, 0.8404], ["O", 0.5188, 0.0158, 0.9603], ["O", 0.4068, 0.3799, 0.6948], ["Ta", 0.7064, 0.3344, 0.8019], ["O", 0.0281, 0.081, 0.9616], ["Si", 0.3382, 0.757, 0.7365], ["O", 0.2974, 0.4701, 0.6578], ["O", 0.3111, 0.1742, 0.6173], ["O", 0.8189, 0.5899, 0.8857], ["Ta", 0.8519, 0.8547, 0.6385], ["O", 0.7161, 0.8668, 0.6191], ["Si", 0.2618, 0.6035, 0.7943], ["O", 0.8739, 0.0715, 0.8169], ["Ta", 0.2304, 0.1505, 0.8543], ["Si", 0.9655, 0.7908, 0.7796], ["Si", 0.5313, 0.8252, 0.6885], ["O", 0.3727, 0.1004, 0.8566], ["O", 0.8628, 0.3866, 0.6753], ["O", 0.0431, 0.5293, 0.9629], ["O", 0.0048, 0.2469, 0.919], ["O", 0.2242, 0.9633, 0.7161], ["O", 0.4778, 0.9705, 0.6204], ["Si", 0.7364, 0.435, 0.9423], ["Ta", 0.2101, 0.847, 0.685], ["O", 0.6791, 0.9013, 0.9629], ["O", 0.2998, 0.6507, 0.7622], ["O", 0.6933, 0.2715, 0.8805], ["O", 0.9988, 0.3538, 0.7414], ["O", 0.502, 0.7188, 0.6628], ["O", 0.1168, 0.799, 0.9622], ["Si", 0.0213, 0.2159, 0.9509], ["O", 0.553, 0.5928, 0.8329], ["O", 0.0334, 0.0135, 0.6194], ["O", 0.8306, 0.7053, 0.7608], ["O", 0.8812, 0.4542, 0.822], ["O", 0.6324, 0.4622, 0.9245], ["O", 0.3564, 0.1373, 0.9644], ["O", 0.6716, 0.1638, 0.8257], ["O", 0.5157, 0.8226, 0.9192], ["O", 0.6921, 0.9336, 0.6945], ["Si", 0.469, 0.0169, 0.6513], ["O", 0.164, 0.7881, 0.616], ["O", 0.7084, 0.0909, 0.9214], ["O", 0.2704, 0.0686, 0.7682], ["O", 0.6052, 0.3855, 0.8275], ["O", 0.1401, 0.6259, 0.8069], ["O", 0.177, 0.6826, 0.6627], ["O", 0.3194, 0.002, 0.6601], ["Si", 0.5121, 0.4379, 0.8424], ["O", 0.7374, 0.4668, 0.7746], ["Si", 0.9668, 0.5882, 0.8846], ["Si", 0.8578, 0.99, 0.6972], ["Si", 0.154, 0.6533, 0.6304], ["O", 0.3692, 0.9045, 0.7508], ["O", 0.9123, 0.0084, 0.6657], ["O", 0.9668, 0.9334, 0.7873], ["Si", 0.4145, 0.2175, 0.7676], ["O", 0.9379, 0.1237, 0.7169], ["O", 0.1411, 0.1876, 0.8054], ["O", 0.3819, 0.336, 0.7799], ["O", 0.163, 0.3507, 0.7021], ["O", 0.8843, 0.8758, 0.7128], ["O", 0.3013, 0.6431, 0.6203], ["O", 0.6367, 0.8547, 0.8357], ["O", 0.2178, 0.7268, 0.7139], ["Si", 0.3367, 0.5075, 0.9509], ["Si", 0.486, 0.1431, 0.9496], ["O", 0.4562, 0.9126, 0.6777], ["Si", 0.1732, 0.1704, 0.6295], ["O", 0.4391, 0.6816, 0.8705], ["O", 0.8378, 0.2005, 0.6187], ["O", 0.8251, 0.3781, 0.928]]}, "structure_after_r2scan": {"lattice_angstrom": [[9.567, 5.524, 0.0], [-9.567, 5.524, 0.0], [0.0, 0.0, 48.302]], "sites_fractional": [["Ga", 0.9998, 0.4999, 0.5807], ["Ga", 0.1664, 0.8315, 0.58], ["Ga", 0.006, 0.0026, 0.5796], ["Ga", 0.1625, 0.3288, 0.5798], ["Ga", 0.3311, 0.6641, 0.5801], ["Ga", 0.3319, 0.1679, 0.5805], ["Ga", 0.4964, 0.5063, 0.5831], ["Ga", 0.6699, 0.8345, 0.5814], ["Ga", 0.4954, 0.9968, 0.5831], ["Ga", 0.6672, 0.3383, 0.5796], ["Ga", 0.8371, 0.6709, 0.5804], ["Ga", 0.8335, 0.1685, 0.5809], ["N", 0.167, 0.6639, 0.5665], ["N", 0.334, 0.0008, 0.568], ["N", 0.167, 0.1662, 0.5655], ["N", 0.3294, 0.4981, 0.5675], ["N", 0.5007, 0.8323, 0.569], ["N", 0.4998, 0.3396, 0.569], ["N", 0.666, 0.6666, 0.5681], ["N", 0.8364, 0.0031, 0.5681], ["N", 0.6625, 0.1653, 0.5686], ["N", 0.836, 0.5038, 0.5673], ["N", 0.0035, 0.8364, 0.5665], ["N", 0.9977, 0.3338, 0.5672], ["Ga", 0.1666, 0.6659, 0.5268], ["Ga", 0.3336, 0.0002, 0.5276], ["Ga", 0.1666, 0.1664, 0.5263], ["Ga", 0.333, 0.4996, 0.5273], ["Ga", 0.5002, 0.8335, 0.5278], ["Ga", 0.4996, 0.3348, 0.5278], ["Ga", 0.6662, 0.6663, 0.5277], ["Ga", 0.8341, 0.0007, 0.5274], ["Ga", 0.6656, 0.1658, 0.5277], ["Ga", 0.8344, 0.5011, 0.5271], ["Ga", 0.0008, 0.834, 0.5268], ["Ga", 0.9999, 0.3336, 0.5271], ["N", 0.0, 0.5, 0.5139], ["N", 0.1667, 0.8333, 0.5139], ["N", 0.0, 0.0, 0.5139], ["N", 0.1667, 0.3333, 0.5139], ["N", 0.3333, 0.6667, 0.5139], ["N", 0.3333, 0.1667, 0.5139], ["N", 0.5, 0.5, 0.5139], ["N", 0.6667, 0.8333, 0.5139], ["N", 0.5, 0.0, 0.5139], ["N", 0.6667, 0.3333, 0.5139], ["N", 0.8333, 0.6667, 0.5139], ["N", 0.8333, 0.1667, 0.5139], ["Ga", 0.0, 0.5, 0.4733], ["Ga", 0.1667, 0.8333, 0.4733], ["Ga", 0.0, 0.0, 0.4733], ["Ga", 0.1667, 0.3333, 0.4733], ["Ga", 0.3333, 0.6667, 0.4733], ["Ga", 0.3333, 0.1667, 0.4733], ["Ga", 0.5, 0.5, 0.4733], ["Ga", 0.6667, 0.8333, 0.4733], ["Ga", 0.5, 0.0, 0.4733], ["Ga", 0.6667, 0.3333, 0.4733], ["Ga", 0.8333, 0.6667, 0.4733], ["Ga", 0.8333, 0.1667, 0.4733], ["N", 0.1667, 0.6667, 0.4601], ["N", 0.3333, 1.0, 0.4601], ["N", 0.1667, 0.1667, 0.4601], ["N", 0.3333, 0.5, 0.4601], ["N", 0.5, 0.8333, 0.4601], ["N", 0.5, 0.3333, 0.4601], ["N", 0.6667, 0.6667, 0.4601], ["N", 0.8333, 1.0, 0.4601], ["N", 0.6667, 0.1667, 0.4601], ["N", 0.8333, 0.5, 0.4601], ["N", 0.0, 0.8333, 0.4601], ["N", 1.0, 0.3333, 0.4601], ["Ga", 0.1667, 0.6667, 0.4196], ["Ga", 0.3333, 1.0, 0.4196], ["Ga", 0.1667, 0.1667, 0.4196], ["Ga", 0.3333, 0.5, 0.4196], ["Ga", 0.5, 0.8333, 0.4196], ["Ga", 0.5, 0.3333, 0.4196], ["Ga", 0.6667, 0.6667, 0.4196], ["Ga", 0.8333, 1.0, 0.4196], ["Ga", 0.6667, 0.1667, 0.4196], ["Ga", 0.8333, 0.5, 0.4196], ["Ga", 0.0, 0.8333, 0.4196], ["Ga", 1.0, 0.3333, 0.4196], ["N", 0.0, 0.5, 0.4063], ["N", 0.1667, 0.8333, 0.4063], ["N", 0.0, 0.0, 0.4063], ["N", 0.1667, 0.3333, 0.4063], ["N", 0.3333, 0.6667, 0.4063], ["N", 0.3333, 0.1667, 0.4063], ["N", 0.5, 0.5, 0.4063], ["N", 0.6667, 0.8333, 0.4063], ["N", 0.5, 0.0, 0.4063], ["N", 0.6667, 0.3333, 0.4063], ["N", 0.8333, 0.6667, 0.4063], ["N", 0.8333, 0.1667, 0.4063], ["Ga", 0.0, 0.5, 0.3658], ["Ga", 0.1667, 0.8333, 0.3658], ["Ga", 0.0, 0.0, 0.3658], ["Ga", 0.1667, 0.3333, 0.3658], ["Ga", 0.3333, 0.6667, 0.3658], ["Ga", 0.3333, 0.1667, 0.3658], ["Ga", 0.5, 0.5, 0.3658], ["Ga", 0.6667, 0.8333, 0.3658], ["Ga", 0.5, 0.0, 0.3658], ["Ga", 0.6667, 0.3333, 0.3658], ["Ga", 0.8333, 0.6667, 0.3658], ["Ga", 0.8333, 0.1667, 0.3658], ["N", 0.1667, 0.6667, 0.3525], ["N", 0.3333, 1.0, 0.3525], ["N", 0.1667, 0.1667, 0.3525], ["N", 0.3333, 0.5, 0.3525], ["N", 0.5, 0.8333, 0.3525], ["N", 0.5, 0.3333, 0.3525], ["N", 0.6667, 0.6667, 0.3525], ["N", 0.8333, 1.0, 0.3525], ["N", 0.6667, 0.1667, 0.3525], ["N", 0.8333, 0.5, 0.3525], ["N", 0.0, 0.8333, 0.3525], ["N", 1.0, 0.3333, 0.3525], ["H", 0.3333, 1.0, 0.3314], ["H", 0.1667, 0.1667, 0.3314], ["H", 0.3333, 0.5, 0.3314], ["H", 0.5, 0.8333, 0.3314], ["H", 0.6667, 0.6667, 0.3314], ["H", 0.6667, 0.1667, 0.3314], ["H", 0.8333, 0.5, 0.3314], ["H", 0.0, 0.8333, 0.3314], ["H", 1.0, 0.3333, 0.3314], ["Ga", 0.0067, 0.4986, 0.9996], ["Ga", 0.1617, 0.8291, 0.9986], ["Ga", 0.0018, 0.0097, 0.9969], ["Ga", 0.1709, 0.3366, 0.0018], ["Ga", 0.3308, 0.6637, 0.0014], ["Ga", 0.3335, 0.164, 0.0008], ["Ga", 0.4946, 0.4974, 0.0], ["Ga", 0.6681, 0.8406, 0.9983], ["Ga", 0.4986, 0.9944, 0.0009], ["Ga", 0.6625, 0.3274, 0.0027], ["Ga", 0.8342, 0.661, 0.9989], ["Ga", 0.8391, 0.1692, 0.0012], ["N", 0.1669, 0.6686, 0.0141], ["N", 0.3309, 0.9934, 0.0132], ["N", 0.1701, 0.168, 0.0132], ["N", 0.3336, 0.4996, 0.0154], ["N", 0.4998, 0.8313, 0.0134], ["N", 0.4997, 0.3333, 0.0139], ["N", 0.6683, 0.6679, 0.01], ["N", 0.8353, 0.0004, 0.0134], ["N", 0.6662, 0.1627, 0.0132], ["N", 0.8334, 0.4957, 0.0127], ["N", 0.9953, 0.8359, 0.0111], ["N", 0.0059, 0.337, 0.015], ["Ga", 0.1669, 0.6673, 0.0538], ["Ga", 0.3324, 0.9981, 0.0536], ["Ga", 0.1666, 0.1665, 0.0536], ["Ga", 0.3329, 0.4997, 0.0547], ["Ga", 0.5, 0.8329, 0.0538], ["Ga", 0.4992, 0.3335, 0.0541], ["Ga", 0.6671, 0.6674, 0.0526], ["Ga", 0.8342, 0.9997, 0.0534], ["Ga", 0.6668, 0.1656, 0.0541], ["Ga", 0.8343, 0.5, 0.0537], ["Ga", 0.9995, 0.8346, 0.0526], ["Ga", 0.0013, 0.3347, 0.0544], ["N", 0.0, 0.5, 0.067], ["N", 0.1667, 0.8333, 0.067], ["N", 0.0, 0.0, 0.067], ["N", 0.1667, 0.3333, 0.067], ["N", 0.3333, 0.6667, 0.067], ["N", 0.3333, 0.1667, 0.067], ["N", 0.5, 0.5, 0.067], ["N", 0.6667, 0.8333, 0.067], ["N", 0.5, 0.0, 0.067], ["N", 0.6667, 0.3333, 0.067], ["N", 0.8333, 0.6667, 0.067], ["N", 0.8333, 0.1667, 0.067], ["Ga", 0.0, 0.5, 0.1075], ["Ga", 0.1667, 0.8333, 0.1075], ["Ga", 0.0, 0.0, 0.1075], ["Ga", 0.1667, 0.3333, 0.1075], ["Ga", 0.3333, 0.6667, 0.1075], ["Ga", 0.3333, 0.1667, 0.1075], ["Ga", 0.5, 0.5, 0.1075], ["Ga", 0.6667, 0.8333, 0.1075], ["Ga", 0.5, 0.0, 0.1075], ["Ga", 0.6667, 0.3333, 0.1075], ["Ga", 0.8333, 0.6667, 0.1075], ["Ga", 0.8333, 0.1667, 0.1075], ["N", 0.1667, 0.6667, 0.1208], ["N", 0.3333, 1.0, 0.1208], ["N", 0.1667, 0.1667, 0.1208], ["N", 0.3333, 0.5, 0.1208], ["N", 0.5, 0.8333, 0.1208], ["N", 0.5, 0.3333, 0.1208], ["N", 0.6667, 0.6667, 0.1208], ["N", 0.8333, 1.0, 0.1208], ["N", 0.6667, 0.1667, 0.1208], ["N", 0.8333, 0.5, 0.1208], ["N", 0.0, 0.8333, 0.1208], ["N", 1.0, 0.3333, 0.1208], ["Ga", 0.1667, 0.6667, 0.1613], ["Ga", 0.3333, 1.0, 0.1613], ["Ga", 0.1667, 0.1667, 0.1613], ["Ga", 0.3333, 0.5, 0.1613], ["Ga", 0.5, 0.8333, 0.1613], ["Ga", 0.5, 0.3333, 0.1613], ["Ga", 0.6667, 0.6667, 0.1613], ["Ga", 0.8333, 1.0, 0.1613], ["Ga", 0.6667, 0.1667, 0.1613], ["Ga", 0.8333, 0.5, 0.1613], ["Ga", 0.0, 0.8333, 0.1613], ["Ga", 1.0, 0.3333, 0.1613], ["N", 0.0, 0.5, 0.1746], ["N", 0.1667, 0.8333, 0.1746], ["N", 0.0, 0.0, 0.1746], ["N", 0.1667, 0.3333, 0.1746], ["N", 0.3333, 0.6667, 0.1746], ["N", 0.3333, 0.1667, 0.1746], ["N", 0.5, 0.5, 0.1746], ["N", 0.6667, 0.8333, 0.1746], ["N", 0.5, 0.0, 0.1746], ["N", 0.6667, 0.3333, 0.1746], ["N", 0.8333, 0.6667, 0.1746], ["N", 0.8333, 0.1667, 0.1746], ["Ga", 0.0, 0.5, 0.2151], ["Ga", 0.1667, 0.8333, 0.2151], ["Ga", 0.0, 0.0, 0.2151], ["Ga", 0.1667, 0.3333, 0.2151], ["Ga", 0.3333, 0.6667, 0.2151], ["Ga", 0.3333, 0.1667, 0.2151], ["Ga", 0.5, 0.5, 0.2151], ["Ga", 0.6667, 0.8333, 0.2151], ["Ga", 0.5, 0.0, 0.2151], ["Ga", 0.6667, 0.3333, 0.2151], ["Ga", 0.8333, 0.6667, 0.2151], ["Ga", 0.8333, 0.1667, 0.2151], ["N", 0.1667, 0.6667, 0.2283], ["N", 0.3333, 1.0, 0.2283], ["N", 0.1667, 0.1667, 0.2283], ["N", 0.3333, 0.5, 0.2283], ["N", 0.5, 0.8333, 0.2283], ["N", 0.5, 0.3333, 0.2283], ["N", 0.6667, 0.6667, 0.2283], ["N", 0.8333, 1.0, 0.2283], ["N", 0.6667, 0.1667, 0.2283], ["N", 0.8333, 0.5, 0.2283], ["N", 0.0, 0.8333, 0.2283], ["N", 1.0, 0.3333, 0.2283], ["H", 0.3333, 1.0, 0.2494], ["H", 0.1667, 0.1667, 0.2494], ["H", 0.3333, 0.5, 0.2494], ["H", 0.5, 0.8333, 0.2494], ["H", 0.6667, 0.6667, 0.2494], ["H", 0.6667, 0.1667, 0.2494], ["H", 0.8333, 0.5, 0.2494], ["H", 0.0, 0.8333, 0.2494], ["H", 1.0, 0.3333, 0.2494], ["O", 0.0298, 0.9963, 0.8438], ["O", 0.4477, 0.4737, 0.9637], ["O", 0.7937, 0.2559, 0.7768], ["O", 0.6247, 0.6694, 0.8998], ["O", 0.0255, 0.8113, 0.6775], ["O", 0.1943, 0.2019, 0.6631], ["O", 0.1833, 0.4228, 0.7944], ["Si", 0.8782, 0.7549, 0.6946], ["Si", 0.9932, 0.6098, 0.8236], ["O", 0.5384, 0.2346, 0.7761], ["Si", 0.6073, 0.9501, 0.9389], ["O", 0.8395, 0.5849, 0.9576], ["Si", 0.0189, 0.6455, 0.9474], ["O", 0.3667, 0.6642, 0.8159], ["O", 0.4544, 0.7508, 0.7191], ["O", 0.1406, 0.2849, 0.6161], ["Si", 0.9804, 0.0306, 0.8147], ["O", 0.4, 0.2449, 0.7315], ["O", 0.6108, 0.1531, 0.6561], ["Ta", 0.706, 0.0468, 0.8398], ["Si", 0.1987, 0.2933, 0.7848], ["Si", 0.7679, 0.5604, 0.7444], ["Si", 0.3942, 0.5941, 0.6409], ["Si", 0.7473, 0.33, 0.7027], ["O", 0.7691, 0.7237, 0.669], ["O", 0.9478, 0.7134, 0.8093], ["O", 0.541, 0.9895, 0.8685], ["O", 0.6972, 0.3683, 0.6175], ["O", 0.8302, 0.1403, 0.8696], ["O", 0.0847, 0.8092, 0.7627], ["O", 0.6056, 0.4969, 0.7338], ["O", 0.115, 0.2196, 0.7565], ["O", 0.0112, 0.5061, 0.6199], ["O", 0.8626, 0.7204, 0.6166], ["Si", 0.4848, 0.6952, 0.8384], ["Ta", 0.8494, 0.2579, 0.9], ["Si", 0.6549, 0.5412, 0.8944], ["Ta", 0.5071, 0.1269, 0.8785], ["Si", 0.8347, 0.297, 0.7458], ["O", 0.1888, 0.1892, 0.8873], ["O", 0.736, 0.1968, 0.7199], ["O", 0.3331, 0.6374, 0.9647], ["O", 0.6067, 0.3286, 0.695], ["O", 0.4601, 0.1243, 0.9168], ["O", 0.039, 0.6632, 0.8559], ["Si", 0.232, 0.9294, 0.7504], ["Si", 0.5092, 0.3729, 0.7126], ["O", 0.359, 0.5397, 0.9179], ["Si", 0.061, 0.2602, 0.7289], ["O", 0.6208, 0.2964, 0.9624], ["O", 0.0332, 0.6584, 0.9141], ["O", 0.8505, 0.6295, 0.7139], ["O", 0.5407, 0.4298, 0.8736], ["Si", 0.4806, 0.6781, 0.9016], ["Ta", 0.7765, 0.2963, 0.6403], ["Si", 0.2678, 0.3504, 0.6795], ["O", 0.4797, 0.5575, 0.619], ["O", 0.8121, 0.4256, 0.7319], ["O", 0.1755, 0.3558, 0.9606], ["O", 0.8895, 0.2175, 0.966], ["O", 0.9598, 0.437, 0.8833], ["O", 0.3344, 0.3448, 0.8397], ["O", 0.5114, 0.0124, 0.9597], ["O", 0.4272, 0.4058, 0.6891], ["Ta", 0.7008, 0.3368, 0.8002], ["O", 0.0236, 0.0789, 0.9612], ["Si", 0.3263, 0.744, 0.7373], ["O", 0.2751, 0.4685, 0.6588], ["O", 0.3065, 0.1714, 0.6174], ["O", 0.8127, 0.5868, 0.8852], ["Ta", 0.8469, 0.8515, 0.6385], ["O", 0.7093, 0.8601, 0.619], ["Si", 0.2393, 0.5882, 0.7943], ["O", 0.8555, 0.0651, 0.8173], ["Ta", 0.2138, 0.1582, 0.8535], ["Si", 0.9498, 0.7877, 0.7803], ["Si", 0.5226, 0.817, 0.6892], ["O", 0.3575, 0.11, 0.8561], ["O", 0.8506, 0.3762, 0.6762], ["O", 0.0366, 0.5262, 0.9626], ["O", 0.9954, 0.2414, 0.9183], ["O", 0.2203, 0.9559, 0.7175], ["O", 0.47, 0.9642, 0.6204], ["Si", 0.729, 0.4313, 0.9416], ["Ta", 0.2059, 0.8428, 0.6859], ["O", 0.6727, 0.8996, 0.9627], ["O", 0.2851, 0.6332, 0.7623], ["O", 0.6842, 0.2708, 0.8802], ["O", 0.9979, 0.356, 0.7395], ["O", 0.4944, 0.7106, 0.6635], ["O", 0.1098, 0.7949, 0.9621], ["Si", 0.0157, 0.2131, 0.9501], ["O", 0.5517, 0.5961, 0.8334], ["O", 0.0302, 0.0121, 0.6197], ["O", 0.8172, 0.71, 0.7603], ["O", 0.8648, 0.4511, 0.8235], ["O", 0.6243, 0.4567, 0.9235], ["O", 0.3502, 0.1342, 0.9644], ["O", 0.6492, 0.158, 0.8232], ["O", 0.5113, 0.819, 0.9187], ["O", 0.6835, 0.9276, 0.6947], ["Si", 0.4608, 0.0087, 0.6514], ["O", 0.1595, 0.7867, 0.616], ["O", 0.7014, 0.0877, 0.9212], ["O", 0.2717, 0.0638, 0.7694], ["O", 0.5829, 0.3765, 0.8236], ["O", 0.1211, 0.6198, 0.8054], ["O", 0.1685, 0.6791, 0.6629], ["O", 0.3133, 0.9971, 0.6605], ["Si", 0.502, 0.436, 0.841], ["O", 0.7623, 0.4844, 0.775], ["Si", 0.9602, 0.5848, 0.8842], ["Si", 0.8505, 0.9888, 0.6966], ["Si", 0.1487, 0.652, 0.6306], ["O", 0.3549, 0.8881, 0.7527], ["O", 0.9034, 0.0064, 0.665], ["O", 0.9555, 0.9316, 0.789], ["Si", 0.3983, 0.2219, 0.7647], ["O", 0.9337, 0.1286, 0.7142], ["O", 0.1269, 0.1789, 0.8098], ["O", 0.3575, 0.3273, 0.7806], ["O", 0.1834, 0.3434, 0.707], ["O", 0.8826, 0.8795, 0.7126], ["O", 0.297, 0.6431, 0.6206], ["O", 0.6099, 0.8523, 0.8336], ["O", 0.2091, 0.7171, 0.7142], ["Si", 0.3314, 0.5047, 0.9505], ["Si", 0.4797, 0.1411, 0.9493], ["O", 0.447, 0.9034, 0.6778], ["Si", 0.1702, 0.1695, 0.63], ["O", 0.4278, 0.6771, 0.8703], ["O", 0.8313, 0.1964, 0.6189], ["O", 0.8176, 0.3743, 0.9275]]}, "definitions": "The barrier for holes is the channel's valence edge less the insulator's, and that for electrons is the insulator's conduction edge less the channel's. By our own rule, the glass's valence edge passes over one filled level for every 20 anions, which in oxides usually puts it 0.2 to 0.7 eV under the highest, and with nitrogen can put it further. Its conduction edge passes over up to as many empty levels that are spread over fewer than ten atoms.", "run_times": ["r²SCAN and HSE06 on the channel's crystal (4 atoms): 11 s on 16 vCPUs (Intel Xeon).", "melt, quench and vibrations of the glass with PET-MAD, 6 runs (124 atoms): 1,035 to 2,204 s each on 4 vCPUs (AMD EPYC, Intel Xeon).", "r²SCAN relaxation of the glass in the DFT code, 6 runs (124 atoms): 179 to 843 s each on 16 vCPUs (AMD EPYC).", "levels of the glass in the DFT code, once with HSE06 and twice with dielectric-dependent PBE0, 6 runs (124 atoms): 319 to 1,192 s each on 16 vCPUs (AMD EPYC, Intel Xeon).", "melt and quench of the insulator on the channel with PET-MAD, 10 runs (301 atoms): 680 to 3,142 s each on 16 vCPUs (AMD EPYC, Intel Xeon).", "r²SCAN relaxation of the stack in the DFT code, 10 runs (391 atoms): 357 to 990 s each on 16 vCPUs (AMD EPYC, Intel Xeon)."]}